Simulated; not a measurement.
{"formula": "Ta2N3", "space_group": "Pnma", "property": "barrier to an atom's migration", "of": {"atom": "N", "mechanism": "vacancy", "path": "the easiest that leads in all three directions"}, "method": {"name": "r²SCAN in a supercell, on paths from nudged elastic bands in the learned potential PET-MAD", "program": "The DFT code, with UPET 0.3.1 and ASE 3.30 for the paths"}, "notes": ["The barrier is the least energy, above the lowest form of one isolated vacancy, at which the hops that were found join into one network in three directions. The energy to make the vacancy, its binding to other defects, and zero-point motion are left out.", "The supercell has 80 atoms and repeats every 10.1 Å, with the crystal's lattice held. The vacancy is neutral, since the crystal is a metal.", "The potential's own figures come from structures that the learned potential PET-MAD relaxed and DFT didn't. The potential was trained on r²SCAN.", "An element's sites are numbered in the order in which the structure lists them.", "The search follows a limited number of forms and hops, and can miss a lower path.", "Fixed settings of the search for hops, unless a run says otherwise: BFGS relaxes the defect's forms to 0.015 eV/Å or for 150 steps, whichever comes first. Each hop is first relaxed halfway along, in up to 5 of the roomiest ways past the atoms in between. Only hops that may bear on a barrier, and a few more, get a band, by one of those ways. Another way gets one only if its middle lies below that band's top, so a lower way can be missed. A band starts with 5 to 9 images between its ends, and has springs of 1 eV/Å² and the improved tangent. FIRE moves it to 0.3 eV/Å or for 25 steps, and then, with its top image climbing and looser limits for the others, to 0.04 eV/Å or for 80 steps. A band that passes a resting place is split there. A top image that hasn't settled is then moved on its own, by BFGS. A hop is given up if its ends relax to other places, if over 0.12 eV/Å is left on its top image, or if an atom jumps over 2.2 Å between images. In a larger cell BFGS relaxes each form and saddle to 0.01 eV/Å or for 110 steps, with a saddle kept from moving along its band. Any band still running 120 minutes into the search is stopped, and so is any relaxation at 180 minutes.", "Fixed settings of DFT's correction of a hop: it takes up to 10 quasi-Newton steps, which start from the potential's force constants and move no atom over 0.2 Å. They end once the next is predicted to change the energy by under 0.02 eV, or 0.06 after the last that is allowed, and that change is added. A saddle whose first forces reach 0.15 eV/Å (rms) is also tested by a step off it, if any step is left.", "The values leave out spin–orbit coupling."], "caution": "Some of these results are doubtful; see the notes after them.", "structure": {"cell": {"a": 8.19, "b": 2.981, "c": 8.148}, "sites": [["Ta", "4c", 0.021, 0.25, 0.1869], ["Ta", "4c", 0.1938, 0.25, 0.5051], ["N", "4c", 0.121, 0.25, 0.9515], ["N", "4c", 0.2802, 0.25, 0.1998], ["N", "4c", 0.4535, 0.25, 0.8747]], "relaxed_in": "r²SCAN", "starting_structure": "a calculated one from the Materials Cloud three-dimensional crystals database, as copied in the data set Massive Atomic Diversity"}, "values": {"barrier_in_all_three_directions_eV": 2.66, "hops_calculated_in_DFT": [{"between": "N1 and N1", "length_Å": 2.6, "saddle_above_the_lowest_form_eV": 1.74}, {"between": "N2 and N1", "length_Å": 2.66, "saddle_above_the_lowest_form_eV": 2.66}, {"between": "N2 and N3", "length_Å": 2.81, "saddle_above_the_lowest_form_eV": 2.87}, {"between": "N2 and N3", "length_Å": 2.71, "saddle_above_the_lowest_form_eV": 3.45}], "energy_above_the_lowest_form_eV": {"N2": 0.0, "N1": 0.25}, "neighbours_of_the_moving_atom": {"at_the_limiting_saddle": "2 Ta at 1.98 to 2.06 Å and 4 N at 2.45 to 2.68 Å", "nearest_other_atom_there": "Ta at 2.49 Å", "nearest_Ta_there_had_they_not_moved": "1.89 to 2.01 Å", "nearest_Ta_when_it_is_on_its_lattice_site": "5 at 2.09 to 2.20 Å"}, "by_the_learned_potential_alone": {"barrier_in_all_three_directions_without_size_correction_eV": 2.74, "energies_along_the_limiting_hop_without_size_correction_eV": [0.0, 0.64, 2.02, 2.74, 2.02, 0.65, 0.02], "limiting_hop_bows_by_Å": 0.2}}, "ground_state": {"method": "r²SCAN", "program": "dft", "energy_above_hull_meV_per_atom": 55, "magnetic_order": "none"}, "notes_on_the_results": {"notes": ["As the potential relaxes it in this supercell, without DFT, the vacancy is lowest at N2. It is 0.02 eV higher at N1 and 0.54 eV higher at N3.", "The path also needs 1 other kind of hop, with a lower saddle, which this calculation left to the potential.", "The barrier isn't corrected for the strain between the defect and its periodic copies, which is often worth 0.1 eV. The potential's correction, from a cell of 320 atoms (16.3 Å), wasn't applied, since the potential misses r²SCAN's energy for a form or saddle here by over 0.2 eV.", "On the potential's vacancy and saddle, r²SCAN found forces of 0.30 eV/Å (rms). Relaxing them in r²SCAN moved atoms by up to 0.15 Å. That took 4 steps for the vacancy and 5 steps for the saddle.", "Of 15 candidate hops, the potential has a finished band for 7. With no correction for the cell's size, it has the limiting hop's top at 2.74 eV. The lowest hops that this calculation left to the potential are one from N2 to N1, of 2.41 Å in the ac plane, with its top at 0.91 eV; one from N2 to N2, of 2.98 Å along b, at 2.28 eV; one from N1 to N1, of 2.98 Å along b, at 3.12 eV. Those with no finished band include one from N3 to N3, of 2.64 Å, whose roughly relaxed middle lies at 3.71 eV.", "The easiest path, which crosses the crystal along b, takes 1.74 eV, by a calculation that rests partly on structures which only the potential relaxed.", "In the supercell the potential has 2.32 eV for the saddle that limits its own easiest path, and on the same structures, with no atom moved, a second potential, PET-OMat, has 2.29 eV."]}, "run_times": {"this_property": ["The learned potential PET-MAD, relaxations and nudged elastic bands for a vacancy's hops, then single points of the smaller cell in PET-OMat (79 atoms, at least 7 paths, minima and saddles relaxed again with 319 atoms): 5.1 min on 16 vCPUs (AMD EPYC).", "The learned potential PET-MAD, finite-difference Hessian to precondition DFT's steps, 6 runs (79 atoms): 63 to 80 s each on 4 vCPUs, summing to 7.3 min.", "r²SCAN single point, 30 runs (79 atoms, 4×4×4 k-mesh): 71 s to 3.4 min each on 16 vCPUs (AMD EPYC), summing to 62 min.", "Together these used 18 vCPU-hours."]}}